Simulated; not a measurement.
{"formula": "MgV4O10·4H2O", "space_group": "P-1", "property": "surface energy and band edges", "of": {"face": "(0 0 1)", "terminations": ["H, with H at 0.29 Å and O at 0.92 Å beneath it as cut", "O, with O at 0.52 Å beneath it as cut"]}, "method": {"name": "r²SCAN+U (U = 1 eV on V) on a slab", "program": "dft"}, "notes": ["The cut isn't flat, but goes round some atoms.", "The cut breaks 2.5 Mg–O (2.01 Å) bonds per nm², besides 10.0 H···O (1.83 to 2.12 Å) hydrogen bonds, for the two new faces together.", "The slab's two sides differ, so its energy and stress are their means, and any pair of numbers is in the order of the terminations.", "With a U, the d or f electrons at a face may have several states, and no other was sought.", "The slab is bare and stoichiometric. A learned potential (PET-OMat) chose its cut.", "The remaining notes are on the crystal's structure and ground state.", "r²SCAN+U can choose the wrong magnetic order, or give one to a crystal that really has none.", "A U can give moments to a compound with one d electron that really has none, as it does the metal SrVO₃, and VO₂, whose ions really pair."], "caution": "Some of these results are doubtful; see the notes after them.", "values": {"mean_surface_energy_J_per_m2": null, "ionisation_energy_eV": null, "electron_affinity_eV": null}, "structure": {"cell": {"a": 6.292, "b": 6.467, "c": 7.958, "alpha": 85.46, "beta": 67.28, "gamma": 78.93}, "sites": [["Mg", "1a", 0, 0, 0], ["V", "2i", 0.226, 0.3388, 0.3994], ["V", "2i", 0.2756, 0.8202, 0.5328], ["O", "2i", 0.1146, 0.6279, 0.51], ["O", "2i", 0.1415, 0.282, 0.9177], ["O", "2i", 0.1735, 0.8914, 0.7448], ["O", "2i", 0.2497, 0.0331, 0.3949], ["O", "2i", 0.2777, 0.8701, 0.0687], ["O", "2i", 0.3423, 0.3857, 0.1847], ["O", "2i", 0.4324, 0.2899, 0.5314], ["H", "2i", 0.1889, 0.3562, 0.9948], ["H", "2i", 0.2498, 0.2948, 0.7928], ["H", "2i", 0.3059, 0.9236, 0.1674], ["H", "2i", 0.415, 0.7735, -0.0062]], "relaxed_in": "r²SCAN+U (U = 1 eV on V)", "starting_structure": "a calculated one from the Materials Project", "slab": {"atoms": 81, "thickness_A": 22.0, "surface_cell": {"a": 6.29, "b": 6.47, "gamma": 78.9}}}, "ground_state": {"method": "r²SCAN+U", "program": "dft", "energy_above_hull_meV_per_atom": 0, "magnetic_order": "ferromagnetic", "kind_of_order_is_decided_in_this_method": false}, "notes_on_the_results": {"notes": ["As cut, the slab has an electric field inside, from a polar cut or from charge that passes between its sides, and it wasn't relaxed. Another termination of this face needn't have one. Such a field tilts a slab's levels, and makes its energy depend on its thickness. So its figures are unreliable, and none is given as a value.", "The remaining notes are on the crystal's structure and ground state.", "The magnetic order is undecided, since the lowest states are too close to rank with confidence.", "The gap depends on the order: in r²SCAN+U and on the same k-points, another state, with opposed spins and no net moment, has a gap that is 0.21 eV wider."], "on_the_method": {"known_error": "None applies, since it gives no value."}}, "run_times": {"this_property": ["The learned potential PET-OMat, first guess at the structure, which DFT may not use (27 atoms): 12 s on 4 vCPUs (AMD EPYC).", "The learned potential PET-OMat, screening and relaxations of candidate slabs, 5 runs: from 2.4 min (at most 96 atoms, 1 face) to 9.6 min (at most 96 atoms, 12 faces) on 16 vCPUs, summing to 24 min.", "r²SCAN+U relaxation in a fixed cell, 9 runs (spin-polarised): from 30 s (27 atoms, 60 k-points, 7 steps) to 2.1 min (81 atoms, 9 k-points, cell with vacuum, 8 steps) on 16 vCPUs, summing to 12 min.", "r²SCAN+U single point, 17 runs (spin-polarised): from 10 s (27 atoms, 60 k-points) to 10 min (81 atoms, 16 k-points, cell with vacuum) on 16 vCPUs, summing to 36 min.", "r²SCAN+U single point (81 atoms, 81 k-points, spin-polarised, cell with vacuum): 13 min on 32 vCPUs (AMD EPYC).", "r²SCAN+U single point with band energies, 4 runs (spin-polarised): from 29 s (27 atoms, 36 k-points, bands at 1 k-point) to 1.9 min (81 atoms, 12 k-points, bands at 20 k-points, cell with vacuum) on 16 vCPUs, summing to 6.0 min.", "HSE06 single point with band energies (27 atoms, 36 k-points, bands at 3 k-points, spin-polarised): 57 s on 16 vCPUs (AMD EPYC).", "HSE06 single point, 3 runs (54 atoms, 4 k-points, spin-polarised, cell with vacuum): 23 to 38 min each on 16 vCPUs, summing to 91 min.", "Together these used 52 vCPU-hours.", "These runs were for 5 cuts of its faces together."]}}